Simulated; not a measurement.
{"formula": "Sc3ZrCu2", "space_group": "P4mm", "property": "orbital make-up of the electronic states", "method": {"name": "r²SCAN, with Löwdin's projections of the states", "program": "our DFT code", "known_error": "In our tests on 61 crystals, our DFT code and VASP agreed within 0.05 eV on a centre and 1 point on a share nine times in ten, but another choice of orbitals often changes a share by 10 to 60% of itself, and typically moves a centre by 0.1 eV, or by 0.3 for an early metal's d and 0.7 for a metal's p."}, "notes": ["Our DFT code projects the states on free atoms' orbitals, made orthogonal by Löwdin's method, and our own script averages over energy, so counts and shares are approximate.", "A shell's centre is the mean energy of the middle 80% of its filled states, over all its element's atoms, and its marks are the means around their 10% and 90% points. Its count includes its share of the bonds, so a formally empty shell has one too.", "Energies are from the Fermi level, and states are counted down to −12 eV, or −17 for Sc 3d and Zr 4d. A shell may have gaps between its marks, so its centre is a mean and needn't be a level. Weight in a distant band can pull a mark far out, and the centre too.", "Densities of states are of both spins, and are converged to about 5%, except beside narrow peaks and in dips. Those at the Fermi level are averaged over about 0.1 eV, so beside a steep edge they take in its tail.", "The rest of the states lies in shells that aren't named, such as most elements' outer s, or in no orbital, as between the atoms. Most metals' empty p shells aren't projected on, so their neighbours' counts and shares take in part of that weight.", "The d shell of Sc is wide enough to take in part of the neighbours' states, so its weight in the filled states and at the Fermi level can be too high.", "The remaining notes are on the crystal's structure and ground state.", "r²SCAN can give a metal moments that are too large, or that the real one lacks, and can choose the wrong order."], "caution": "The crystal's structure or ground state is in some doubt; see the notes after the results.", "structure": {"cell": {"a": 3.222, "c": 11.267}, "sites": [["Sc", "1a", 0, 0, 0], ["Sc", "1a", 0, 0, 0.2916], ["Sc", "1b", 0.5, 0.5, 0.5014], ["Zr", "1b", 0.5, 0.5, 0.7996], ["Cu", "1a", 0, 0, 0.6449], ["Cu", "1b", 0.5, 0.5, 0.1489]], "relaxed_in": "r²SCAN", "starting_structure": "a calculated one from the Open Quantum Materials Database"}, "values": {"filled_shells": {"Sc 3d": {"electrons_per_atom": 1.9, "centre_eV": -1.25, "lower_mark_eV": -3.6, "upper_mark_eV": -0.2}, "Zr 4d": {"electrons_per_atom": 3.3, "centre_eV": -1.28, "lower_mark_eV": -3.6, "upper_mark_eV": -0.2}, "Cu 3d": {"electrons_per_atom": 9.7, "centre_eV": -3.3, "lower_mark_eV": -3.7, "upper_mark_eV": -2.6}}, "states_at_the_fermi_level_per_eV_per_atom": 0.98, "mean_states_per_eV_per_atom_in_ranges_from_the_fermi_level": {"−1.5 to 0 eV": 0.89, "−0.3 to 0 eV": 1.22, "0 to 0.3 eV": 0.85, "0 to 1.5 eV": 0.93}, "shares_at_the_fermi_level_percent": {"Sc 3d": 51, "Zr 4d": 25, "Cu 3d": 4, "the rest": 19}, "states_at_the_fermi_level_per_eV_per_atom_of_its_element": {"Sc 3d": 1.01, "Zr 4d": 1.49, "Cu 3d": 0.13}}, "ground_state": {"method": "r²SCAN", "program": "our DFT code", "energy_above_hull_meV_per_atom": 79, "magnetic_order": "ferromagnetic"}, "notes_on_the_results": {"notes": ["Within 1.5 eV of the Fermi level the density of states, per eV and atom and averaged over about 0.1 eV, is highest (1.37) at −0.30 eV. Within 1.5 eV of the Fermi level it is lowest (0.56) at the lower end of that range.", "The remaining notes are on the crystal's structure and ground state.", "Another structure of this formula, one from Alexandria in space group P4/mmm, lies 49 meV per atom below the crystal."]}, "run_times": {"this_property": ["Our DFT code, r²SCAN single point with density of states (6 atoms, 484 k-points, 2,400-point k-mesh for the density of states, spin-polarised): 81 s on 16 vCPUs (Intel Xeon)."]}}